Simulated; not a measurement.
{"series": "Wet etching by water, with 3 further water molecules: Ge–H, with H or GeH₃ on the centre", "what_changes": "the number of GeH₃ groups on the centre", "about": "These values are gathered from the members' own records, and the series may have further members that aren't given here. A pair of members is compared in the methods that have both. The methods disagree on it if two put it in opposite orders, each by more than any stated margin, and it's otherwise too close to tell if one is within that margin. Signs are counted likewise. A percentage is null where the mean size is within the margin. Agreement between methods doesn't show that they're right.", "quantities": [{"quantity": "the free-energy barrier at 25 °C, in kJ/mol, as the largest rise from the separate reactants, their complex or an intermediate", "methods_and_checks": ["Each cluster is a free molecule, whose name gives the bond that breaks after a dash, or as atoms 1 and 2 of its SMILES, and one step's rate isn't a film's etch rate. The functionals' values are def2-TZVPD single points by PySCF 2.15.1, in SMD water unless another continuum is named, on B3LYP-D4's structures, which a learned potential proposed, and with B3LYP-D4's vibrations. Any CCSD(T) is Psi4 1.11's DLPNO, with MP2's correction to the basis limit and ωB97M-V's solvation. The separate reactants are the cluster alone, and the etchant with its waters, each at 1 mol/L but for water, which is pure. Every method's barrier is along the path whose top is the lowest found by ωB97M-V, though it may start from a minimum beside that path, and every method's highest free energy is on that same path, which needn't be the lowest by the other methods. These calculations missed their check against measurements. ωB97M-V's barriers are 13 kJ/mol (17%) off on average for molecules in water, and order 49 of 53 clearly different pairs rightly, but its differences are about as far off as the measured ones are large. Against films' etch rates it's 27 kJ/mol (30%) off for Si, Ge and their compounds, and 44 (54%) too low for metals' oxides. It orders only 24 of 35 clear pairs of films rightly, and wrongly makes nitride faster than silica in dilute HF, and Ge slower than Si in H₂O₂."], "members": [{"member": "GeH₃–H", "note": "Direct.", "ωB97M-V": 187.8, "PBE0-D3(BJ)": 175.0, "r²SCAN-D4": 165.5, "LC-ωPBE-D3(BJ)": 188.2, "CCSD(T)": 208.4, "ωB97M-V in C-PCM": 197.1}, {"member": "GeH₂(GeH₃)–H", "note": "Direct.", "ωB97M-V": 189.3, "PBE0-D3(BJ)": 177.7, "r²SCAN-D4": 167.7, "LC-ωPBE-D3(BJ)": 189.8, "ωB97M-V in C-PCM": 200.4}, {"member": "GeH(GeH₃)₂–H", "note": "Direct.", "ωB97M-V": 189.2, "PBE0-D3(BJ)": 177.6, "r²SCAN-D4": 167.4, "LC-ωPBE-D3(BJ)": 189.4, "CCSD(T)": 211.9, "ωB97M-V in C-PCM": 199.9}, {"member": "Ge(GeH₃)₃–H", "note": "Direct.", "ωB97M-V": 197.5, "PBE0-D3(BJ)": 188.5, "r²SCAN-D4": 177.2, "LC-ωPBE-D3(BJ)": 199.7, "ωB97M-V in C-PCM": 211.3}], "agreement": {"margin": 4.0, "all methods": {"on_each_member's_sign": {"agree": 4, "disagree": 0}, "on_each_pair's_order": {"agree": 3, "disagree": 0, "too_close_to_tell": 3}}, "PBE0-D3(BJ) against ωB97M-V": {"on_each_member's_sign": {"agree": 4, "disagree": 0}, "on_each_pair's_order": {"agree": 3, "disagree": 0, "too_close_to_tell": 3}, "mean_difference": -11.3, "mean_absolute_difference_as_percent_of_the_mean_size": 5.9, "mean_absolute_difference_in_changes_between_members_as_percent_of_their_mean_size": 39.0}, "r²SCAN-D4 against ωB97M-V": {"on_each_member's_sign": {"agree": 4, "disagree": 0}, "on_each_pair's_order": {"agree": 3, "disagree": 0, "too_close_to_tell": 3}, "mean_difference": -21.5, "mean_absolute_difference_as_percent_of_the_mean_size": 11.3, "mean_absolute_difference_in_changes_between_members_as_percent_of_their_mean_size": 21.2}, "LC-ωPBE-D3(BJ) against ωB97M-V": {"on_each_member's_sign": {"agree": 4, "disagree": 0}, "on_each_pair's_order": {"agree": 3, "disagree": 0, "too_close_to_tell": 3}, "mean_difference": 0.825, "mean_absolute_difference_as_percent_of_the_mean_size": 0.4, "mean_absolute_difference_in_changes_between_members_as_percent_of_their_mean_size": 20.9}, "ωB97M-V in C-PCM against ωB97M-V": {"on_each_member's_sign": {"agree": 4, "disagree": 0}, "on_each_pair's_order": {"agree": 3, "disagree": 0, "too_close_to_tell": 3}, "mean_difference": 11.2, "mean_absolute_difference_as_percent_of_the_mean_size": 5.9, "mean_absolute_difference_in_changes_between_members_as_percent_of_their_mean_size": 47.6}, "CCSD(T) against ωB97M-V": {"on_each_member's_sign": {"agree": 2, "disagree": 0}, "on_each_pair's_order": {"agree": 0, "disagree": 0, "too_close_to_tell": 1}, "mean_difference": 21.7, "mean_absolute_difference_as_percent_of_the_mean_size": 11.5, "mean_absolute_difference_in_changes_between_members_as_percent_of_their_mean_size": null}}}, {"quantity": "the path's highest free energy above the separate reactants at 25 °C, in kJ/mol", "methods_and_checks": ["Each cluster is a free molecule, whose name gives the bond that breaks after a dash, or as atoms 1 and 2 of its SMILES, and one step's rate isn't a film's etch rate. The functionals' values are def2-TZVPD single points by PySCF 2.15.1, in SMD water unless another continuum is named, on B3LYP-D4's structures, which a learned potential proposed, and with B3LYP-D4's vibrations. Any CCSD(T) is Psi4 1.11's DLPNO, with MP2's correction to the basis limit and ωB97M-V's solvation. The separate reactants are the cluster alone, and the etchant with its waters, each at 1 mol/L but for water, which is pure. Every method's barrier is along the path whose top is the lowest found by ωB97M-V, though it may start from a minimum beside that path, and every method's highest free energy is on that same path, which needn't be the lowest by the other methods. These calculations missed their check against measurements. ωB97M-V's barriers are 13 kJ/mol (17%) off on average for molecules in water, and order 49 of 53 clearly different pairs rightly, but its differences are about as far off as the measured ones are large. Against films' etch rates it's 27 kJ/mol (30%) off for Si, Ge and their compounds, and 44 (54%) too low for metals' oxides. It orders only 24 of 35 clear pairs of films rightly, and wrongly makes nitride faster than silica in dilute HF, and Ge slower than Si in H₂O₂."], "members": [{"member": "GeH₃–H", "ωB97M-V": 187.8, "PBE0-D3(BJ)": 175.0, "r²SCAN-D4": 165.5, "LC-ωPBE-D3(BJ)": 188.2, "CCSD(T)": 208.4, "ωB97M-V in C-PCM": 197.1}, {"member": "GeH₂(GeH₃)–H", "ωB97M-V": 189.3, "PBE0-D3(BJ)": 177.7, "r²SCAN-D4": 167.7, "LC-ωPBE-D3(BJ)": 189.8, "ωB97M-V in C-PCM": 200.4}, {"member": "GeH(GeH₃)₂–H", "ωB97M-V": 189.2, "PBE0-D3(BJ)": 177.6, "r²SCAN-D4": 167.4, "LC-ωPBE-D3(BJ)": 189.4, "CCSD(T)": 211.9, "ωB97M-V in C-PCM": 199.9}, {"member": "Ge(GeH₃)₃–H", "ωB97M-V": 197.5, "PBE0-D3(BJ)": 188.5, "r²SCAN-D4": 177.2, "LC-ωPBE-D3(BJ)": 199.7, "ωB97M-V in C-PCM": 211.3}], "agreement": {"margin": 4.0, "all methods": {"on_each_member's_sign": {"agree": 4, "disagree": 0}, "on_each_pair's_order": {"agree": 3, "disagree": 0, "too_close_to_tell": 3}}, "PBE0-D3(BJ) against ωB97M-V": {"on_each_member's_sign": {"agree": 4, "disagree": 0}, "on_each_pair's_order": {"agree": 3, "disagree": 0, "too_close_to_tell": 3}, "mean_difference": -11.3, "mean_absolute_difference_as_percent_of_the_mean_size": 5.9, "mean_absolute_difference_in_changes_between_members_as_percent_of_their_mean_size": 39.0}, "r²SCAN-D4 against ωB97M-V": {"on_each_member's_sign": {"agree": 4, "disagree": 0}, "on_each_pair's_order": {"agree": 3, "disagree": 0, "too_close_to_tell": 3}, "mean_difference": -21.5, "mean_absolute_difference_as_percent_of_the_mean_size": 11.3, "mean_absolute_difference_in_changes_between_members_as_percent_of_their_mean_size": 21.2}, "LC-ωPBE-D3(BJ) against ωB97M-V": {"on_each_member's_sign": {"agree": 4, "disagree": 0}, "on_each_pair's_order": {"agree": 3, "disagree": 0, "too_close_to_tell": 3}, "mean_difference": 0.825, "mean_absolute_difference_as_percent_of_the_mean_size": 0.4, "mean_absolute_difference_in_changes_between_members_as_percent_of_their_mean_size": 20.9}, "ωB97M-V in C-PCM against ωB97M-V": {"on_each_member's_sign": {"agree": 4, "disagree": 0}, "on_each_pair's_order": {"agree": 3, "disagree": 0, "too_close_to_tell": 3}, "mean_difference": 11.2, "mean_absolute_difference_as_percent_of_the_mean_size": 5.9, "mean_absolute_difference_in_changes_between_members_as_percent_of_their_mean_size": 47.6}, "CCSD(T) against ωB97M-V": {"on_each_member's_sign": {"agree": 2, "disagree": 0}, "on_each_pair's_order": {"agree": 0, "disagree": 0, "too_close_to_tell": 1}, "mean_difference": 21.7, "mean_absolute_difference_as_percent_of_the_mean_size": 11.5, "mean_absolute_difference_in_changes_between_members_as_percent_of_their_mean_size": null}}}, {"quantity": "the free energy of the whole reaction with the neutral reagent, between separate molecules with no explicit water at 25 °C, in kJ/mol", "methods_and_checks": ["Each cluster is a free molecule, whose name gives the bond that breaks after a dash, or as atoms 1 and 2 of its SMILES, and one step's rate isn't a film's etch rate. The functionals' values are def2-TZVPD single points by PySCF 2.15.1, in SMD water unless another continuum is named, on B3LYP-D4's structures, which a learned potential proposed, and with B3LYP-D4's vibrations. Any CCSD(T) is Psi4 1.11's DLPNO, with MP2's correction to the basis limit and ωB97M-V's solvation. The separate reactants are the cluster alone, and the etchant with its waters, each at 1 mol/L but for water, which is pure.", "Against eight measured equilibria, ωB97M-V's net reactions are 28 kJ/mol (109%) too favourable for the four in which HF replaces a borate's OH, and 6 (47%) off on average for the rest."], "members": [{"member": "GeH₃–H", "ωB97M-V": 1.5, "PBE0-D3(BJ)": 7.2, "r²SCAN-D4": -1.9, "LC-ωPBE-D3(BJ)": 5.3, "CCSD(T)": 4.7, "ωB97M-V in C-PCM": -0.6}, {"member": "GeH₂(GeH₃)–H", "ωB97M-V": 4.1, "PBE0-D3(BJ)": 9.6, "r²SCAN-D4": -0.1, "LC-ωPBE-D3(BJ)": 8.1, "CCSD(T)": 7.4, "ωB97M-V in C-PCM": 2.5}, {"member": "GeH(GeH₃)₂–H", "ωB97M-V": 6.4, "PBE0-D3(BJ)": 11.6, "r²SCAN-D4": 1.1, "LC-ωPBE-D3(BJ)": 10.6, "CCSD(T)": 9.6, "ωB97M-V in C-PCM": 5.1}, {"member": "Ge(GeH₃)₃–H", "ωB97M-V": 9.2, "PBE0-D3(BJ)": 14.6, "r²SCAN-D4": 3.7, "LC-ωPBE-D3(BJ)": 13.9, "CCSD(T)": 12.6, "ωB97M-V in C-PCM": 7.8}], "agreement": {"margin": 4.0, "all methods": {"on_each_member's_sign": {"agree": 0, "disagree": 0, "too_close_to_tell": 4}, "on_each_pair's_order": {"agree": 1, "disagree": 0, "too_close_to_tell": 5}}, "PBE0-D3(BJ) against ωB97M-V": {"on_each_member's_sign": {"agree": 3, "disagree": 0, "too_close_to_tell": 1}, "on_each_pair's_order": {"agree": 3, "disagree": 0, "too_close_to_tell": 3}, "mean_difference": 5.45, "mean_absolute_difference_as_percent_of_the_mean_size": 102.8, "mean_absolute_difference_in_changes_between_members_as_percent_of_their_mean_size": 6.3}, "r²SCAN-D4 against ωB97M-V": {"on_each_member's_sign": {"agree": 0, "disagree": 0, "too_close_to_tell": 4}, "on_each_pair's_order": {"agree": 1, "disagree": 0, "too_close_to_tell": 5}, "mean_difference": -4.6, "mean_absolute_difference_as_percent_of_the_mean_size": 86.8, "mean_absolute_difference_in_changes_between_members_as_percent_of_their_mean_size": 29.1}, "LC-ωPBE-D3(BJ) against ωB97M-V": {"on_each_member's_sign": {"agree": 3, "disagree": 0, "too_close_to_tell": 1}, "on_each_pair's_order": {"agree": 3, "disagree": 0, "too_close_to_tell": 3}, "mean_difference": 4.17, "mean_absolute_difference_as_percent_of_the_mean_size": 78.8, "mean_absolute_difference_in_changes_between_members_as_percent_of_their_mean_size": 11.4}, "CCSD(T) against ωB97M-V": {"on_each_member's_sign": {"agree": 3, "disagree": 0, "too_close_to_tell": 1}, "on_each_pair's_order": {"agree": 3, "disagree": 0, "too_close_to_tell": 3}, "mean_difference": 3.28, "mean_absolute_difference_as_percent_of_the_mean_size": 61.8, "mean_absolute_difference_in_changes_between_members_as_percent_of_their_mean_size": 2.8}, "ωB97M-V in C-PCM against ωB97M-V": {"on_each_member's_sign": {"agree": 2, "disagree": 0, "too_close_to_tell": 2}, "on_each_pair's_order": {"agree": 3, "disagree": 0, "too_close_to_tell": 3}, "mean_difference": -1.6, "mean_absolute_difference_as_percent_of_the_mean_size": 30.2, "mean_absolute_difference_in_changes_between_members_as_percent_of_their_mean_size": 10.2}}}]}